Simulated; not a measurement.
{"formula": "CaInNbO5", "space_group": "C2/c", "property": "band gap under pressure", "method": {"name": "r²SCAN, from cells of slightly less and more volume with the shape and atoms relaxed, at 0 K", "program": "dft", "known_error": "In our tests of r²SCAN on nine mostly stiff crystals without moments, the gap's dE/d ln V was on average 1.0 eV from the measured one and its dE/dP 7 meV per GPa, though a soft crystal's error per GPa can be many times that."}, "notes": ["The remaining notes are on the crystal's structure and ground state.", "In a wide-gap oxide of Ti, V, Nb, Ta, Mo or W, the gap in r²SCAN is typically 0 to 15% below the measured edge of absorption, by our tests."], "caution": "Some of these results are doubtful; see the notes after them.", "structure": {"cell": {"a": 7.721, "b": 9.15, "c": 7.783, "beta": 118.81}, "sites": [["Ca", "4e", 0, 0.3047, 0.25], ["In", "4e", 0, 0.663, 0.25], ["Nb", "4a", 0, 0, 0], ["O", "4e", 0, 0.0415, 0.25], ["O", "8f", 0.0144, 0.2178, 0.5366], ["O", "8f", 0.2092, 0.498, 0.8632]], "relaxed_in": "r²SCAN", "starting_structure": "a guess, made by putting other elements into a known structure and scaling its cell"}, "values": {"gap_slope_with_pressure_meV_per_GPa": 27.9, "gap_slope_with_log_volume_eV": -3.64, "least_direct_gap_slope_with_log_volume_eV": -3.68, "hydrostatic_bulk_modulus_GPa": 131}, "ground_state": {"method": "r²SCAN", "program": "dft", "energy_above_hull_meV_per_atom": 144, "band_gap_eV": 3.18, "magnetic_order": "none"}, "notes_on_the_results": {"notes": ["With 2% less and more volume (steps of 0.02 in ln V), and the shape and atoms relaxed, the pressure changes by +2.66 and −2.56 GPa, which is a bulk modulus of 131 GPa. Each 1% of volume changes a by 0.64%, b by 0.26% and c by 0.24%, and the angles too.", "The r²SCAN gap changes by +72 meV when squeezed and by −74 meV when stretched, so dE/d ln V is −3.64 eV and dE/dP is 27.9 meV per GPa.", "The least direct gap changes by +71 meV when squeezed and by −76 meV when stretched, so its dE/d ln V is −3.68 eV and its dE/dP is 28.1 meV per GPa.", "A small strain leads to a lower energy, so the structure may be unstable, and these results are for it with its symmetry kept.", "The remaining notes are on the crystal's structure and ground state.", "The crystal's relaxation moved far from the starting structure."]}, "run_times": {"this_property": ["r²SCAN relaxation in a fixed cell, 9 runs (16 atoms, 160 k-points): from 11 s (4 steps) to 23 s (5 steps) on 16 vCPUs (AMD EPYC), summing to 2.5 min.", "r²SCAN single point with band energies, 3 runs (16 atoms, 36 k-points, bands at 61 k-points): 5 to 9 s each on 16 vCPUs, summing to 22 s.", "Together these used 45 vCPU-minutes."]}}